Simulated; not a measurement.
{"formula": "InAlSb2", "space_group": "I-42d", "property": "refractive index and optical absorption", "method": {"name": "r²SCAN+rVV10 by independent particles, moved to HSE06's gap, without excitons, local fields, phonons or spin–orbit coupling", "program": "dft", "known_error": "In our tests on 54 crystals with direct gaps over 1.2 eV, it missed the refractive index measured below the gap by 3% on average, while Abbe numbers were about a quarter too high, and absorption near the edge was often only half the measured."}, "notes": ["The onsets share the error of HSE06's gap. In our tests on 150 semiconductors to which it gave 1 to 4 eV, HSE06 missed the measured gap by 0.3 eV on average, and was up to about 1 eV too narrow in ionic ones.", "The remaining notes are on the crystal's structure and ground state.", "Without spin–orbit coupling, a narrow gap in r²SCAN+rVV10 of a compound of Sb, Te, Hg or Tl can be too wide as well as too narrow.", "With spin–orbit coupling a gap in r²SCAN+rVV10 is usually too narrow, so it needn't be nearer the real one than the gap without."], "caution": "Some of these results are doubtful; see the notes after them.", "structure": {"cell": {"a": 6.335, "c": 12.638}, "sites": [["In", "4a", 0, 0, 0], ["Al", "4b", 0, 0, 0.5], ["Sb", "8d", 0.271, 0.25, 0.125]], "relaxed_in": "r²SCAN+rVV10", "starting_structure": "a calculated one from the Alexandria database"}, "values": {"refractive_index_at_long_wavelengths": 3.39, "electronic_permittivity": 11.5, "refractive_index_at_589_nm": 4.37, "refractive_index_at_589_nm_by_polarisation": {"across c": 4.39, "along c": 4.34}, "birefringence_at_long_wavelengths": 0.031, "birefringence_at_589_nm": 0.043, "abbe_number": null, "onset_of_direct_absorption_at_1_per_μm_eV": 1.4, "onset_above_band_gap_eV": 0.07, "onset_of_direct_absorption_at_10_per_μm_eV": 2.26, "direct_absorption_at_589_nm_per_μm": 5.5, "efficiency_of_an_ideal_solar_cell_0.5_μm_thick_by_direct_absorption_percent": 30.1}, "ground_state": {"method": "r²SCAN+rVV10", "program": "dft", "energy_above_hull_meV_per_atom": 0, "magnetic_order": "none"}, "notes_on_the_results": {"notes": ["Every transition is moved up by 0.24 eV, which makes the least direct gap 1.33 eV, as in HSE06. That is also its band gap.", "The transition across r²SCAN+rVV10's least direct gap, at Γ, is allowed: its Kane energy 2|p|²/m is 16 eV, as a mean over polarisations (17 across c and 16 along c). That is summed over the 3 transitions within about 0.03 eV of the lowest.", "The polarisations' onsets lie close together: their spread, from where one reaches 1 per μm to where all do, is 0.01 eV.", "Up to 8 eV, the mean ε₂, smoothed, has peaks of 14 at 2.5 eV and 25 at 3.9 eV.", "Light of 589 nm lies above the direct gap, so the index there is the real part of a complex one, which we haven't tested and which can change fast with the wavelength. The mean index rises by 0.1908 from 656 to 486 nm, for an Abbe number of 17.7, which doesn't count, since the crystal absorbs at or near those wavelengths.", "Sunlight (AM1.5G) offers 35.2 mA/cm² above the band gap of 1.33 eV, of which a film 500 nm thick on a mirror, with no reflection at its front, absorbs 31.6. With only the radiative loss of a perfect absorber with that gap, a film's efficiency would be 30.1%.", "Spin–orbit coupling, which is left out, narrows the least direct gap by 0.23 eV, and may move the onsets by as much. The absorption at 589 nm could then be much stronger."]}, "run_times": {"this_property": ["HSE06 single point with band energies (8 atoms, 75 k-points, bands at 2 k-points): 95 s on 16 vCPUs (Intel Xeon).", "r²SCAN+rVV10 single point with independent-particle optics, 2 runs (8 atoms, 75 k-points): 21 s (1 k-point for the optics, 14 empty bands) and 79 s (45 empty bands) on 4 vCPUs (AMD EPYC).", "Together these used 32 vCPU-minutes."]}}